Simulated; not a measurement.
{"step": "Ti(NH2)Cl* → Ti(NH)Cl* + H*", "face": "TiN(100)", "about": "Part of a network of reactions for the thermal atomic layer deposition of TiN on itself. The slab was cut from the crystal at rev-vdW-DF2's lattice (a = 4.230 Å), and is 6.4 Å thick, with its lowest 50% of atoms held and N and Ti outermost. In rev-vdW-DF2 it had the lowest surface energy of 6 endings with the film's own formula, of 6 low-index faces that aren't polar, each in its smallest cell. In rev-vdW-DF2's tests of this slab with Cl, CO and an adatom, a finer k-mesh than the energies' moved an energy of adsorption by up to 0.03 eV (1.4%), a wider cell (where the site was the same) by 0.010 eV (0.5%), and more held layers by 0.12 eV (6.2%), where the percentages are of those energies' mean size. Its low work function can bring the program's warning of density in the vacuum, but 7.5 Å more vacuum moved the energies of NH₃, NH₂ and Br by under 0.001 eV (0.1% of their binding). Vibrations are taken on a rigid slab, so by the reduced mass the stretch of a bond to one of its N, other than H's, can be a quarter or more too low.", "method": "Plane-wave PAW DFT in our DFT code. rev-vdW-DF2 made the structures and vibrations, from starts that learned potentials proposed, and r²SCAN+rVV10, optB88-vdW and RPBE are single points on those structures. optB88-vdW is close kin to rev-vdW-DF2, so their agreement shows little, and RPBE has no dispersion, so it binds large fragments too weakly. A star marks what is adsorbed. Each fragment is alone in its cell on a clean face, where a film that grows is crowded and rough. Energies are electronic, with no zero-point energy unless they say so. The slab is Ti48N48, with its lowest 48 atoms held, in a cell of 1.07 nm² by 22.5 Å, with a dipole correction. Its k-mesh is 2×2 shifted for structures and 3×3 for energies, which are extrapolated from a Gaussian smearing of 0.2 eV. Each energy had a search for lower electronic states. rev-vdW-DF2's also tested for a magnet, and the other methods have spin only where it found one. Wavenumbers are with the slab held still, so by the reduced mass the stretch of a bond to one of its atoms is too low, by up to about half where that atom is much the lighter. Reactants and products are each at their lowest found, and apart, from runs that aren't among those timed here. Atoms count as bonded within 1.22 times the sum of their covalent radii plus 0.1 Å, and hollows of different stacking aren't told apart.", "search": "The learned potential PET-MAD began 18 scans and 40 guesses with the bonds half made, and refined the lowest, which it also tried at 24 other places. Another learned potential climbed from 32 copies of the lowest tops. DFT tried 1 of the lowest paths, and a lower one may exist. Moves between sites and conformers are taken to be faster than the step. One calculator jumped between all these structures, which is the likely cause of any warning on its trajectory's energy.", "known_errors": ["Against 15 barriers of small molecules on Ru, Rh, Ir and NiAl, derived from measurements (three are those of functionals that match molecular beams, one of them RPBE), the mean absolute error was 0.41 eV (46% of the mean size) in rev-vdW-DF2, 0.50 (55%) in r²SCAN+rVV10, 0.35 (39%) in optB88-vdW and 0.16 (18%) in RPBE. On average rev-vdW-DF2 put the 7 from the gas 0.56 eV (77%) too low, the 5 splittings on the surface 0.29 eV (31%) too low and the 3 recombinations 0.28 eV (22%) too high. In rev-vdW-DF2, 29 differences between them of over 0.2 eV (0.87 on average) were 58% off, and 86% had the right sign. So rev-vdW-DF2 missed our pass mark (0.2 eV and 25%, with differences under 50% off and 85% right in sign). RPBE met it. Trends between faces are barely tested. No measured case had a halogen, a precursor or a large ligand, or was on Mo or a silicide.", "In all 26 whole reactions that were checked against tabulated enthalpies (of metal halides, carbonyls and RuO₄), all four methods put the way from the gaseous precursor to the film too far uphill, by a mean 1.6 to 1.9 eV a molecule (47% to 57% of the mean size). Their spread doesn't show this error, and how it's shared among the steps is unknown.", "A random 162 steps were searched again on PET-MAD alone, about three times as hard and from another seed. In rev-vdW-DF2 its top was over 0.1 eV lower (about 14% of a typical barrier) in 24, and that much higher in 11. Only 10 of the lower ones were converged saddles that lead to the products, and those were at most 0.5 eV lower.", "As a test of the program alone, VASP made r²SCAN+rVV10 single points on the same structures for 1099 steps of smaller fragments without spin. Its barriers differed from our DFT code's by a mean 0.004 eV (0.6% of their mean size), and by at most 0.03."], "outcome": "The top is a saddle that was converged on DFT's forces, with a negative curvature along its mode. DFT relaxations from its two sides gave the structures before and after it. Those could stop at 0.05 eV/Å, so either may be a shelf and no true minimum.", "top_above_the_reactants_eV": {"rev-vdW-DF2": 0.79, "r²SCAN+rVV10": 0.85, "optB88-vdW": 0.83, "RPBE": 0.83, "range": "0.06 eV, 7% of their mean size (0.06 eV without RPBE)"}, "reaction_energy_eV": {"rev-vdW-DF2": 0.68, "r²SCAN+rVV10": 0.57, "optB88-vdW": 0.59, "RPBE": 0.62, "range": "0.11 eV, 18% of their mean size (0.11 eV without RPBE)", "signs": "agree"}, "rates": {"about": "By transition-state theory, at kT/h over the highest in free energy of the top and the two sides, with no tunnelling, diffusion or count of equivalent paths. Where two fragments meet, a constant is per site, and is to be multiplied by both coverages. The adsorbate's atoms vibrate harmonically on a rigid slab, with imaginary modes and those under 50 cm⁻¹ raised to that, which understates the entropy of what is loosely bound.", "°C": [200, 300, 400], "forward": {"rev-vdW-DF2_zero_point_change_to_the_top_eV": -0.15, "rev-vdW-DF2_prefactor_over_the_top_at_300_°C_per_s": "4.7e+12", "log10_rate_constant_per_s": {"rev-vdW-DF2": [5.7, 7.0, 7.9], "r²SCAN+rVV10": [5.2, 6.5, 7.5], "optB88-vdW": [5.4, 6.7, 7.6], "RPBE": [5.4, 6.7, 7.6], "range": [0.5, 0.5, 0.4], "range_without_RPBE": [0.5, 0.5, 0.4]}}, "backward": {"rev-vdW-DF2_zero_point_change_to_the_top_eV": 0.02, "rev-vdW-DF2_prefactor_over_the_top_at_300_°C_per_s": "3.5e+12", "log10_rate_constant_per_s": {"rev-vdW-DF2": [11.1, 11.3, 11.5], "r²SCAN+rVV10": [9.3, 9.9, 10.3], "optB88-vdW": [9.7, 10.2, 10.6], "RPBE": [10.1, 10.5, 10.8], "range": [1.8, 1.4, 1.2], "range_without_RPBE": [1.8, 1.4, 1.2]}}}, "in_rev-vdW-DF2": {"apart": {"Ti(NH2)Cl*": "Ti to 1 N and 4 Ti; Cl to 1 Ti; N to 1 Ti", "Ti(NH)Cl*": "Ti to 1 N and 4 Ti; Cl to 1 Ti; N to 1 Ti", "H*": "H to 1 Ti"}, "along_the_path": {"before": {"eV_against_the_top_on_the_structures_mesh": -0.79, "parting_N3–H4_Å": 1.02, "bonded": "Ti to 1 N and 4 Ti; Cl to 1 Ti; N to 1 Ti"}, "top": {"eV_against_the_top_on_the_structures_mesh": 0.0, "parting_N3–H4_Å": 1.42, "bonded": "Ti to 1 N and 4 Ti; Cl to 1 Ti; N to 1 Ti"}, "after": {"eV_against_the_top_on_the_structures_mesh": -1.21, "parting_N3–H4_Å": 2.77, "bonded": "Ti to 1 N and 4 Ti; Cl to 1 Ti; N to 1 Ti; H to 1 Ti"}}, "at_the_top": {"bonds_to_the_slab_Å": {"Ti1–N(s)": [1.92], "Ti1–Ti(s)": [2.9, 2.91, 3.01, 3.06], "Cl2–Ti(s)": [2.69], "N3–Ti(s)": [2.23]}, "own_bonds_Å": {"Ti1–Cl2": 2.33, "Ti1–N3": 1.84, "Ti1–H4": 1.78, "N3–H5": 1.02}, "bader_charge_e": -0.27, "bader_charges_e": {"Ti1": 1.38, "Cl2": -0.71, "N3": -1.22, "H4": -0.09, "H5": 0.37}, "work_function_eV": {"clean": 3.17, "with_it": 3.6}, "d_band_centre_of_the_bonded_atoms_when_clean_eV": 0.79, "largest_move_of_a_slab_atom_Å": 0.16, "wavenumbers_cm-1": "1223i 77 111 126 144 204 274 294 394 530 691 751 877 1652 3448", "structure_Å": "Ti1 0.00 0.00 1.92; Cl2 -0.30 2.21 2.62; N3 0.22 -1.81 2.18; H4 -1.12 -1.39 1.97; H5 0.10 -2.68 2.72; Ti(s) 0.52 -2.11 -0.01; Ti(s) -0.35 2.22 -0.07; Ti(s) 2.24 0.47 -0.11; Ti(s) -2.08 -0.39 -0.07; N(s) 0.08 0.06 0.01"}}, "run_times": ["a search for a fragment's poses with the learned potential PET-MAD (101 atoms): 298 s on 16 vCPUs (Intel Xeon).", "a search for a step's saddles with the learned potential PET-MAD (101 atoms): 321 s on 16 vCPUs (AMD EPYC).", "rev-vdW-DF2 search for a saddle and its ends in our DFT code, with the learned potential PET-MAD choosing the steps (101 atoms): 420 s on 16 vCPUs (AMD EPYC).", "rev-vdW-DF2 relaxation of a slab in our DFT code (96 atoms): 72 s on 16 vCPUs (Intel Xeon).", "rev-vdW-DF2 single point on a slab in our DFT code, with a search for lower electronic states, 3 runs (96 to 101 atoms): 50 to 344 s each on 16 vCPUs (AMD EPYC, Intel Xeon).", "r²SCAN+rVV10 single point on a slab in our DFT code, with a search for lower electronic states, 2 runs (96 to 101 atoms): 131 to 173 s each on 16 vCPUs (AMD EPYC).", "optB88-vdW single point on a slab in our DFT code, with a search for lower electronic states, 2 runs (96 to 101 atoms): 90 to 105 s each on 16 vCPUs (Intel Xeon).", "RPBE single point on a slab in our DFT code, with a search for lower electronic states, 2 runs (96 to 101 atoms): 47 to 143 s each on 16 vCPUs (Intel Xeon).", "searches for saddles and their ends with a learned potential, and not DFT (101 atoms): 12 s on one shared H100.", "rev-vdW-DF2 force constants of an adsorbate by finite differences in our DFT code (101 atoms): 1,353 s on 16 vCPUs (Intel Xeon)."]}